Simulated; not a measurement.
{"material": "amorphous Mg₅₄Al₃₆Si₁₀ oxide", "family": "silicate, aluminate and oxynitride glasses", "design": {"Al": 36, "Mg": 54, "Sr": 0, "La": 0, "Y": 0, "Sc": 0, "Ta": 0, "Ti": 0, "nitrogen": 0}, "nominal_atomic_percent": {"Mg": 23.68, "Al": 15.79, "Si": 4.39, "O": 56.14}, "method": "A learned potential (a NEP fitted to r²SCAN) cooled 16 melts of about 399 atoms from 3516 K at 7 K/ps in LAMMPS. Anions were kept from pairing in the melts, and any percentage of N in the name is of the anions. The densities and neighbours are the potential's, at 300 K, over the 16 that stayed amorphous. The mean coordination counts the anions around a cation, which lie within 2.4 Å of Al, 2.7 Å of Mg and 2.1 Å of Si. The neighbours are counted in the same way. The rest are means over small cells, which the potential quenched faster. r²SCAN in the DFT code relaxed the atoms without spin, in a cell whose volume the potential had set, and HSE06 was run on the result. A gap lies between a cell's highest filled and lowest empty levels at Γ, so tail and defect states count. The formation energy is from the elements' crystals and O₂ and N₂ molecules, with no correction. The quench is many orders of magnitude faster than any real melt's, and the glass has no hydrogen or pores, so a deposited film may be denser or lighter. This composition may crystallise or unmix when it is really melted.", "check_against_measurements": {"summary": "This method's density was compared with 56 measurements on bulk silicate, aluminate and oxynitride glasses, of which 23 were new after the potential's last refit. It was 4% low on average and 11% low at worst, in the only glass with Ta, and a change between two glasses was off by 3.7% (root mean square). Only one glass had Ti, and every one with nitrogen also had Mg, Sr, Sc, Y or La. The number density is the same quantity over the known mean mass, so it has the same errors. No deposited film was compared, and nor was any gap, formation energy or coordination number.", "properties": {"density": {"bar": "met", "least_change_taken_as_resolved": "8%"}, "number density": {"bar": "met", "least_change_taken_as_resolved": "8%"}}}, "density_g_per_cm3": {"mean": 2.865, "standard_error": 0.007}, "atoms_per_nm3": {"mean": 85.279, "standard_error": 0.205}, "mean_coordination": {"mean": 4.54, "standard_error": 0.012}, "formation_energy_ev_per_atom": {"mean": -2.954, "standard_error": 0.007}, "r2scan_gap_ev": {"mean": 3.839, "standard_error": 0.078}, "hse06_gap_ev": {"mean": 4.889, "standard_error": 0.079}, "each_glass_density_g_per_cm3": [2.904, 2.89, 2.906, 2.878, 2.866, 2.864, 2.839, 2.875, 2.806, 2.895, 2.822, 2.856, 2.864, 2.853, 2.849, 2.87], "neighbours": {"Al": {"O": {"number": 4.172, "distance_angstrom": 1.794}}, "Mg": {"O": {"number": 4.886, "distance_angstrom": 2.094}}, "Si": {"O": {"number": 4.0, "distance_angstrom": 1.637}}}, "small_cells": {"asked": 6, "relaxed": 6, "with_hse06": 6, "whose_relaxation_ended_early": 0, "with_crystalline_order": 0}, "run_times": ["a learned potential's quench at 7 K/ps in LAMMPS, 4 melts to a run, 4 runs (397 to 401 atoms): 6,391 to 6,519 s each on 4 vCPUs (AMD EPYC).", "a learned potential's quench of 6 small cells in LAMMPS (80 atoms): 380 s on 4 vCPUs (AMD EPYC).", "r²SCAN relaxation, 6 runs (77 to 82 atoms): 17 to 39 s each on 16 vCPUs (Intel Xeon).", "r²SCAN single point, 6 runs (77 to 82 atoms): 7 to 8 s each on 16 vCPUs (Intel Xeon).", "HSE06 single point, 6 runs (77 to 82 atoms): 17 to 25 s each on 16 vCPUs (Intel Xeon)."]}